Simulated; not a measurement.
{"formula": "Hf2Nb2Pd", "space_group": "I4/mmm", "property": "electric field gradients and quadrupole couplings", "method": {"name": "r²SCAN", "program": "our DFT code", "known_error": "In our tests on 74 crystals, 83 quadrupole couplings of various elements lay typically 10% from the measured ones, and within 25% four times in five, though small ones can be far off."}, "notes": ["The gradients are for atoms at rest. Vzz is the tensor's principal value of largest size. A coupling is the size of eQVzz/h, for the isotope's tabulated quadrupole moment Q (Stone, IAEA, INDC(NDS)-0833, 2021).", "Spin–orbit coupling is left out, which can move the gradients at and beside Hf. In our tests it moved some heavy elements' by next to nothing, and Bi's in Bi₂Se₃ by over half.", "The gradient at Pd is what is left of large parts that cancel. In our repeats of gradients over 0.3 × 10²¹ V/m² that passed our other checks, our DFT code's and VASP's sizes differed by over a quarter at 3 of 36 sites of Pd and 12 of 55 of Pt."], "caution": "Some of these results are doubtful; see the notes after them.", "values": {"sites": {"Hf": {"Vzz_1e21_V_per_m2": 4.78, "asymmetry": 0.0, "isotope": "177Hf", "quadrupole_coupling_size_MHz": 389, "highest_NQR_line_MHz": 83.4}, "Nb": {"Vzz_1e21_V_per_m2": 6.35, "asymmetry": 0.0, "Vzz_axis": "along c", "isotope": "93Nb", "quadrupole_coupling_size_MHz": 49.1, "highest_NQR_line_MHz": 8.18}, "Pd": {"Vzz_1e21_V_per_m2": -8.8, "asymmetry": 0.0, "isotope": "105Pd", "quadrupole_coupling_size_MHz": 140, "highest_NQR_line_MHz": 42.1}}}, "structure": {"cell": {"a": 3.347, "c": 16.656}, "sites": [["Hf", "4e", 0, 0, 0.4007], ["Nb", "4e", 0, 0, 0.2044], ["Pd", "2a", 0, 0, 0]], "relaxed_in": "r²SCAN", "starting_structure": "a guess, made by putting other elements into another crystal's structure, and relaxing or resizing it with learned potentials"}, "ground_state": {"method": "r²SCAN", "program": "our DFT code", "energy_above_hull_meV_per_atom": 0, "magnetic_order": "none"}, "notes_on_the_results": {"notes": ["By Löwdin's projections, Nb's d orbitals hold 4.45 electrons, and dxy + dx²−y² − (dxz + dyz)/2 − dz² is +0.03, with z along the axis of Vzz. These counts move charge from anions to cations, so they compare only between sites with like neighbours, and to about 0.03 electron. A positive imbalance makes Vzz more positive, but uneven p orbitals, which aren't counted, often outweigh it.", "At Hf and Pd, a coarser mesh of k-points may change the gradient by up to a quarter, or by 0.04 × 10²¹ V/m² where it is small."]}, "run_times": {"this_property": ["Our DFT code, r²SCAN single point with electric field gradients, 2 runs (5 atoms): 23 s (2,048 k-points) and 35 s (4,608 k-points) on 4 vCPUs (AMD EPYC).", "Our DFT code, r²SCAN single point (5 atoms, 1,125 k-points): 16 s on 4 vCPUs (AMD EPYC).", "Together these used 4.9 vCPU-minutes."]}}